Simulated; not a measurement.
{"formula": "Ba2Bi2O5", "space_group": "P2_1/c", "property": "point defect", "of": {"defect": "N on O's site", "site": ["O", "2a", 0, 0, 0]}, "method": {"name": "HSE06 supercell at one k-point, with the atoms relaxed from where r²SCAN left them after a search in PBEsol, and corrected for its size, with r²SCAN's changes of energy in a larger supercell of 108 atoms", "program": "VASP 6.6.1, with our DFT code for the band gap and the permittivities, and pydefect 0.10.1 for the correction", "known_error": "Only two deep acceptors' levels were checked, which were 0.06 and 0.13 eV deeper than measured; those tests had no larger supercell and no relaxation in the hybrid."}, "notes": ["In such a compound of Bi, HSE06's gap may be too wide as well as too narrow, and the levels' depths err with it.", "The remaining notes are on the crystal's structure and ground state.", "With spin–orbit coupling a gap in r²SCAN is usually too narrow, so it needn't be nearer the real one than the gap without."], "caution": "The crystal's structure or ground state is in some doubt; see the notes after the results.", "values": {"host_band_gap_eV": 3.01, "stable_charges": [3, -1], "further_charges_may_be_stable": true, "transition_levels": [{"charges": "+3/-1", "above_valence_band_eV": 1.37, "below_conduction_band_eV": 1.63}]}, "structure": {"cell": {"a": 7.415, "b": 7.543, "c": 6.167, "beta": 100.4}, "sites": [["Ba", "4e", 0.3664, 0.0759, 0.2243], ["Bi", "4e", 0.1293, 0.6199, 0.2298], ["O", "2a", 0, 0, 0], ["O", "4e", 0.3089, 0.7313, 0.961], ["O", "4e", 0.3138, 0.0874, 0.7567]], "relaxed_in": "r²SCAN", "starting_structure": "a calculated one from the Materials Project"}, "ground_state": {"method": "r²SCAN", "program": "our DFT code", "energy_above_hull_meV_per_atom": 0, "magnetic_order": "none"}, "notes_on_the_results": {"notes": ["Charges from +3 to −1 were calculated, in a supercell of 54 atoms whose images lie 9.7 Å apart. There, at one mean-value k-point, away from Γ, VASP relaxed 84 defect structures with PBEsol, and then, with r²SCAN, the best at each charge that the defect held. A relaxation stops, often at its first step in the second functional, once it is predicted to gain under 4 meV more in the first or 8 meV in the second, and that gain is counted. One that runs out of steps may have up to 50 meV left. The size correction (after Kumagai and Oba) uses a static permittivity of 16 to 69 by axis. Each of three sites of O had its own search through the charges. The numbers here are for the site O1, on which the defect costs least in r²SCAN, to within 0.05 eV, at a charge of +3.", "VASP then relaxed the perfect cell and five of the defect's structures in HSE06, on the same lattice. The perfect cell's atoms moved by up to 0.03 Å, which gained 0.07 eV, and the defect's structures were given the same moves beforehand. The valence-band top is the perfect cell's highest level, moved by r²SCAN's step from its k-point to the true top. The gap of 3.01 eV is HSE06's by our DFT code on r²SCAN's structure, plus the 0.07 eV by which relaxing widened it at the cell's k-point. These values leave out spin–orbit coupling, which narrows the ground state's gap by 0.12 eV.", "With r²SCAN, VASP also relaxed the states that are stable or nearly so in a larger supercell, of 108 atoms whose images lie 12.9 Å apart, and corrected them likewise. That changed their energies by +0.18 eV at +3, +0.07 eV at +2, +0.03 eV at +1, −0.01 eV at 0 and −0.04 eV at −1. HSE06 wasn't run in that cell, and its energies at those charges are given the same changes.", "As the Fermi level rises through the gap, the defect's charge goes from +3 to −1. (+3/−1) lies 1.37 eV above the valence-band top and 1.63 eV below the conduction-band bottom. It takes more than one electron at once (negative U), and there the charge +2 lies 0.33 eV higher, +1 lies 0.67 eV higher and 0 lies 0.26 eV higher.", "Counting from the valence-band top, the study from r²SCAN's energies, in HSE06's gap of 2.94 eV on r²SCAN's structure, has (+3/−1) at 1.32 eV.", "At a charge of −1, it has 2 Bi at 2.14 Å and 2 Ba at 2.89 Å, where O had 2 Bi at 2.25 Å and 2 Ba at 2.87 Å. At a charge of +3, with two unpaired electrons and 92% of the atoms' spin on one N and one O, it has 1 O at 1.27 Å and 1 Ba at 2.88 Å, where O had 2 Bi at 2.25 Å and 2 Ba at 2.87 Å (of which 1 Ba is now 3.90 Å away and 2 Bi are now 2.81 to 3.37 Å away), and lies 1.5 Å off the site, and one Bi atom has moved 0.8 Å off its site.", "At a charge of +1 it can rearrange, but the best such structure that was found misses being stable by 0.67 eV where it comes nearest: it has 1 O at 1.46 Å, 2 Bi at 2.37 Å and 2 Ba at 2.92 to 3.00 Å, where O had 2 Bi at 2.25 Å and 2 Ba at 2.87 Å, and lies 0.5 Å off the site, and one O atom has moved 1.4 Å towards the defect's site.", "The defect's own relaxation in HSE06 gained 0.04 eV at +3, 0.03 eV at +2, 0.04 eV at +1, 0.01 eV at 0 and 0.01 eV at −1.", "The following capture's numbers are only for information, and aren't settled, since one of its two states isn't counted as stable. At a charge of 0 the defect can capture an electron from the conduction-band bottom, which frees 1.90 eV. The atoms then move, by 4.0 amu^½ Å in mass-weighted distance, and give 0.82 eV to phonons, so the emission peaks at 1.08 eV. Of that relaxation, 0.32 eV is the correction for the cell's size, mostly for the ions' polarisation beyond it. The motion and its forces are only those within the cell. By the forces that set off that motion, the phonons' mean energy is 38 meV, and so the Huang–Rhys factor is 21. That makes the band 0.42 eV wide at half its height in the cold, and 0.53 eV at 300 K. The two states' parabolas cross 0.35 eV up, which is the classical barrier to capture without light. Any error in HSE06's gap passes into these energies. This capture is at the level (0/−1), 1.11 eV above the valence-band top and 1.90 eV below the conduction-band bottom. That isn't among the levels above, since the state at a charge of 0 misses being stable by 0.26 eV where it comes nearest. In that state, with one unpaired electron and 61% of the atoms' spin on one N, it has 2 Bi at 2.25 Å and 2 Ba at 2.92 Å, where O had 2 Bi at 2.25 Å and 2 Ba at 2.87 Å.", "The levels on the other sites are only for information, and are from r²SCAN's energies in the first supercell, counted from HSE06's valence-band top. On O2 it costs 0.40 eV less in mid-gap, and has (+3/0) unsettled at 1.00 eV; (0/−1) at 1.05 eV. On O3 it costs 0.25 eV more in mid-gap, and has (+3/+2) at 1.32 eV; (+2/0) at 1.36 eV; (0/−1) at 1.40 eV.", "No charge more positive than +3 was calculated, though it may reach one, so a level may be missing. Each charge's spin was chosen in PBEsol, at a k-point that splits degenerate levels, so a higher one may be the true one. Only the nearest neighbours are listed, so longer bonds may be left out. An element's sites are numbered in the order in which the structure lists them.", "The remaining notes are on the crystal's structure and ground state.", "Learned potentials relaxed some other structures of this formula and put them higher, and DFT didn't calculate them, so one may still be lower.", "Without spin–orbit coupling, a wide gap in r²SCAN of an oxide of Bi is typically within about 10% of the measured edge of absorption."]}, "run_times": {"this_property": ["Our DFT code, r²SCAN single point (18 atoms, 36 k-points): 12 s on 4 vCPUs (AMD EPYC).", "Our DFT code, HSE06 single point with band energies (18 atoms, 36 k-points, bands at 6 k-points): 2.6 min on 16 vCPUs (AMD EPYC).", "Our DFT code, r²SCAN single point with band energies (18 atoms, 60 k-points, bands at 4 k-points): 21 s on 4 vCPUs (AMD EPYC).", "Our DFT code, r²SCAN DFPT Γ-point phonons, permittivity and Born charges with their ground state (18 atoms, 48 k-points, further k-points of its own for the field's response): 74 s on 16 vCPUs (AMD EPYC).", "Our DFT code, r²SCAN DFPT Γ-point phonons with their ground state (18 atoms, 160 k-points): 1.9 min on 16 vCPUs (AMD EPYC).", "pydefect, finite-size charge corrections, 100 runs: 2 to 4 s each on 4 vCPUs, summing to 4.4 min.", "Its runs, timed or not, include those on the perfect crystal, and the semilocal search for the defect's structures."]}}